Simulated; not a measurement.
{"formula": "Cu2GaAlTe4", "space_group": "I-4", "property": "Seebeck coefficient against doping and temperature", "of": {"carriers": "holes"}, "method": {"name": "Boltzmann equation at a constant relaxation time, on r²SCAN's bands with spin–orbit coupling and without rVV10", "program": "The DFT code and BoltzTraP2 26.3.1", "known_error": "In our tests on 18 doped crystals with gaps under 1 eV in r²SCAN, it missed 76 measured coefficients by 24 μV/K in the median, and nine in ten by under 100."}, "notes": ["BoltzTraP2 interpolated the bands from 270 k-points that symmetry leaves distinct, and misses further points near the edges by about 2 meV.", "Each mass is that of one parabolic band with as many holes and the same conductivity or Seebeck coefficient. Those are of the holes alone, and count the undoped crystal's own among them.", "The values without an axis are for grains of all orientations side by side.", "While one sign of carrier conducts, the coefficient depends on how the relaxation time changes with energy, and not on its length. The second set of values has scattering in proportion to the density of states, which in doped crystals missed measurements by more, nearly always falling short, and sometimes had the wrong sign.", "Doping only moves the Fermi level in the static crystal's bands, which is crude at 10²¹ per cm³. Phonon drag and polarons are left out, and whether the crystal can be so doped or so heated isn't calculated.", "The remaining notes are on the crystal's structure and ground state.", "r²SCAN+rVV10 puts Cu's and Ag's filled d levels too high, so such a compound's gap is typically 0.6 to 1.1 eV too narrow, and can close.", "With spin–orbit coupling a gap in r²SCAN+rVV10 is usually too narrow, so it needn't be nearer the real one than the gap without."], "caution": "Some of these results are doubtful; see the notes after them.", "values": {"net_doping_per_cm3": [1e+18, 1e+19, 1e+20, 1e+21], "seebeck_coefficient_microvolt_per_K": {"300 K": [441, 253, 100, 36], "600 K": [552, 356, 178, 72], "900 K": [444, 422, 238, 104]}, "seebeck_coefficient_with_scattering_by_density_of_states_microvolt_per_K": {"300 K": [340, 169, 54, 8], "600 K": [464, 272, 108, 17], "900 K": [307, 332, 154, 31]}, "seebeck_coefficient_by_axis_microvolt_per_K": {"a": {"300 K": [447, 256, 100, 37], "600 K": [553, 357, 178, 72], "900 K": [433, 422, 238, 104]}, "c": {"300 K": [430, 247, 102, 36], "600 K": [550, 355, 179, 71], "900 K": [467, 423, 238, 105]}}, "conductivity_over_relaxation_time_1e18_per_ohm_m_s": {"300 K": [0.06, 0.59, 5.4, 39], "600 K": [0.053, 0.53, 5.0, 38], "900 K": [0.06, 0.48, 4.6, 37]}, "conductivity_over_relaxation_time_by_axis_1e18_per_ohm_m_s": {"a": {"300 K": [0.058, 0.57, 5.4, 39], "600 K": [0.053, 0.52, 5.0, 38], "900 K": [0.06, 0.47, 4.5, 36]}, "c": {"300 K": [0.064, 0.61, 5.4, 40], "600 K": [0.055, 0.54, 5.1, 39], "900 K": [0.061, 0.49, 4.7, 37]}}, "undoped_seebeck_coefficient_microvolt_per_K": {"600 K": -194, "900 K": -101}, "undoped_seebeck_coefficient_with_scattering_by_density_of_states_microvolt_per_K": {"600 K": -363, "900 K": -204}, "undoped_seebeck_coefficient_by_axis_microvolt_per_K": {"a": {"600 K": -217, "900 K": -129}, "c": {"600 K": -146, "900 K": -40}}, "undoped_conductivity_over_relaxation_time_1e18_per_ohm_m_s": {"600 K": 0.0014, "900 K": 0.04}, "undoped_conductivity_over_relaxation_time_by_axis_1e18_per_ohm_m_s": {"a": {"600 K": 0.0014, "900 K": 0.041}, "c": {"600 K": 0.0013, "900 K": 0.037}}, "undoped_carriers_of_each_sign_per_cm3": {"600 K": 9800000000000000.0, "900 K": 3.5e+17}, "fermi_level_below_the_valence_band_top_eV": {"300 K": [-0.06, 0.01, 0.11, 0.37], "600 K": [-0.19, -0.06, 0.08, 0.35], "900 K": [-0.34, -0.16, 0.03, 0.33]}, "conductivity_mass_in_electron_masses": {"300 K": [0.47, 0.48, 0.52, 0.72], "600 K": [0.53, 0.53, 0.56, 0.74], "900 K": [0.59, 0.59, 0.61, 0.77]}, "seebeck_mass_in_electron_masses": {"300 K": [0.67, 0.7, 0.78, 1.2], "600 K": [0.79, 0.8, 0.85, 1.2], "900 K": [0.9, 0.91, 0.95, 1.3]}, "highest_power_factor_over_relaxation_time_1e10_W_per_m_K2_s": {"300 K": 5.5, "600 K": 20, "900 K": 40}, "doping_at_that_power_factor_per_cm3": {"300 K": 7e+19, "600 K": 1e+21, "900 K": 1e+21}, "seebeck_coefficient_at_that_power_factor_microvolt_per_K": {"300 K": 123, "600 K": 72, "900 K": 104}, "with_a_coefficient_of_at_least_100_microvolt_per_K": {"highest_power_factor_over_relaxation_time_1e10_W_per_m_K2_s": {"600 K": 19}, "doping_at_that_power_factor_per_cm3": {"600 K": 4e+20}, "seebeck_coefficient_at_that_power_factor_microvolt_per_K": {"600 K": 101}}, "gap_of_these_bands_eV": 0.83}, "structure": {"cell": {"a": 6.009, "c": 11.95}, "sites": [["Cu", "2a", 0, 0, 0], ["Cu", "2c", 0, 0.5, 0.25], ["Ga", "2b", 0, 0, 0.5], ["Al", "2d", 0, 0.5, 0.75], ["Te", "8g", 0.2395, 0.2497, 0.1253]], "relaxed_in": "r²SCAN+rVV10", "starting_structure": "a calculated one from the Open Quantum Materials Database"}, "ground_state": {"method": "r²SCAN+rVV10", "program": "dft", "energy_above_hull_meV_per_atom": 1, "magnetic_order": "none"}, "notes_on_the_results": {"notes": ["The undoped crystal's own electrons and holes change the coefficient by 10 μV/K or more up to 10¹⁸ per cm³ at 900 K, and the second set's often at heavier doping and lower temperature too. Those values hang on the gap, and on giving electrons and holes the same relaxation time. r²SCAN usually makes a gap too narrow. HSE06 gives these bands a gap of 1.39 eV.", "The bands have a gap of 0.83 eV, against a gap of 0.99 eV without spin–orbit coupling.", "Within 0.3 eV of their top, the valence bands have maxima at Γ (one valley) and at Γ (one valley, 0.03 eV lower).", "The undoped values hang on the gap, and the coefficient above all on the assumption that electrons and holes have the same relaxation time. At 600 K they hold only for a perfect crystal, since a real one's defects can outnumber so few carriers. At 300 K the gap is too wide for the sums to give them.", "The highest power factor is sought among the dopings of 10¹⁷ to 10²¹ per cm³ that give the coefficient the carriers' own sign, and leave the Fermi level within 0.5 eV of the gap. At 600 and 900 K it is still rising at one of those limits. At 600 K its coefficient is under 100 μV/K in size, so the carriers' own conduction of heat would leave a poor thermoelectric."]}, "run_times": {"this_property": ["r²SCAN single point, 2 runs (8 atoms): 13 s (4×4×4 k-mesh) and 22 s (200 k-points) on 4 vCPUs.", "r²SCAN single point with band energies, 2 runs (8 atoms, 4×4×4 k-mesh): 16 s (bands at 23 k-points) and 27 s (bands at 62 k-points) on 4 vCPUs (AMD EPYC).", "r²SCAN+SOC single point with band energies, 4 runs (8 atoms, 4×4×4 k-mesh): from 19 s (bands at 34 k-points) to 58 s (bands at 131 k-points) on 16 vCPUs (AMD EPYC), summing to 2.6 min.", "BoltzTraP2, band interpolation and Boltzmann transport (8 atoms, 16 bands, 270 irreducible k-points): 15 s on 4 vCPUs (AMD EPYC).", "BoltzTraP2, band interpolation and search for valleys (8 atoms, 16 bands, 270 irreducible k-points): 12 s on 4 vCPUs (AMD EPYC).", "Together these used 48 vCPU-minutes."]}}